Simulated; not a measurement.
{"property": "core-level binding energies and their shifts (XPS)", "surface": "amorphous Al₂O₃ with 7.2 OH per nm²", "species": "Hhfac (hexafluoroacetylacetone (enol)), adsorbed whole. 1 of its O is bonded to 1 Al of the surface. It donates 1 hydrogen bond and accepts 1 hydrogen bond.", "structure_from": "r²SCAN+rVV10 in our DFT code relaxed it, after a search with a learned potential. It's the lowest structure found in which the adsorbate stays whole, and its reactions, which may lead lower, weren't searched for. In that functional it lies at -1.40 eV from the clean slab and the free adsorbate.", "series": ["Core levels after adsorption of the β-diketones on amorphous Al₂O₃ with 7.2 OH per nm², changing the end groups", "Core levels after adsorption of Hhfac on hydroxylated amorphous oxides, changing the oxide"], "slab": "The slab was cut from a glass that the learned potential PET-MAD-S 1.6 quenched from the melt, and that r²SCAN+rVV10 relaxed to zero stress. Its lower part is held, and carries three split water molecules. That potential placed the water, and annealed the slab, and r²SCAN+rVV10 then chose among several forms. Here its cell has 36 Al, 63 O, 16 H, 5 C and 6 F in all, on 1.11 nm², which makes 0.90 of the added species per nm². This is one patch of 1.1 nm² of one glass, whose sites differ from each other and from other patches'. The clean face is metastable, as a rearranged form of a slab of 111 atoms lies about 1.0 eV lower in r²SCAN+rVV10.", "definition": "A binding energy is the energy that takes one electron out of that atom's core shell, with the other electrons relaxed and the nuclei held, as in the main line of an X-ray photoelectron spectrum (XPS). It counts from the clean face's vacuum level, with the substrate's own lines held where they are on the clean face, as spectra are aligned in practice. A measured spectrum counts from the sample's Fermi level, and so lies several eV lower, so it's the distances between the lines here, the substrate's included, that compare with one. A shift is this line less the other, so that a positive one is a higher binding energy. Its initial-state part is the change in the depth of the shell's Kohn–Sham level without a hole, and its final-state part is the rest, which is negative where the hole is better screened. Satellites, multiplets and vibrations are left out.", "method": "Plane-wave PAW DFT in VASP 6.6.1, in r²SCAN, HSE06 and PBEsol, all on that one structure, with a cutoff of 450 eV, real-space projectors, Gaussian smearing of 0.05 eV, the Γ point, and the Coulomb kernel cut off across the vacuum. The PAW files are Al_GW, O, H, C and F. Each energy is the difference of two self-consistent total energies, with and without the hole (ΔSCF). The hole is spherical and has no spin, and the rest of the core is frozen. The runs have no spin. The electron leaves the slab. Our own classical correction turns the thin slab, with a hole in every cell, into a thick solid with one hole. It treats the hole as a charge in a layered dielectric (after Komsa and Pasquarello, Phys. Rev. Lett. 110, 095505, 2013), whose permittivity is the slab's own answer to a field in r²SCAN. With a hole the bands' fillings are held, with few or no empty bands, so VASP's warnings of too few bands and of their order are expected. The energy is minimised until a step gains under 3 meV, or for at most 16 steps (twice, if those still gain over 30), in PBEsol from the ground state's orbitals, and then in each other functional from the last one's. That aims at the state which grows out of the ground state, though where the hole pulls an empty level down, electrons can drift into it. Charges are Bader's, from critic2, and count the hole's own. They're only a rough guide to a shift, since a hole makes its atom's basin swell, and the border between two atoms of one element moves easily. So a species' gain of Bader electrons overstates what the hole draws from the slab, most of all where its atom is bonded to the surface. A bond here is a distance within about 0.4 Å of the sum of two covalent radii.", "scale": "The calculation gives only differences, so each functional is made to match one measured line of each element, which no shift depends on: O 1s at 539.9 eV in H2O gas (as given by Ozaki et al., 2016); F 1s at 694.31 eV in HF gas (as given by Beach, 1985); C 1s at 290.84 eV in CH4 gas (as given by Wang and Chong, 2025); Al 2p3/2 at 72.7 eV from the Fermi level in aluminium (as given by Preobrajenski et al., 2021), with HSE06 made to match r²SCAN on AlCl3 gas instead. ", "known_errors": "Our lab check was on OH, water and small molecules on oxides, half of them on TiO₂. r²SCAN missed 14 measured shifts between two lines of one element in one sample by 0.30 eV on average, or 11% of their mean size (HSE06 by 0.31 eV and PBEsol by 0.29 eV), and by 1.1 at most, and had the right sign in 14 of the 14 of 0.2 eV or more. It missed 4 distances between lines of unlike elements by 0.34 eV on average, or 0.16% (HSE06 by 0.26 eV and PBEsol by 0.53 eV), and by 0.5 at most. That met our own marks. It had no case like this one, with such a species on this sort of substrate, so these values' errors may be larger. The scale of Al is set in a metallic crystal, and carries over to other materials less well. On such scales r²SCAN's binding energies of gases were off from measurements by -0.1 to +0.1 eV for Sn, -1.2 to -0.3 eV for Ti, -1.1 to -0.3 eV for Cr, +0.3 to +0.4 eV for Fe and +0.2 to +0.9 eV for Co (at most 0.3%), and no other element was tested. A distance between such a line and another element's has that error too, and shifts between like compounds should be surer. On the molecules by which we chose the PAW files, r²SCAN's shifts differed on average from those of all-electron PySCF, whose whole core relaxes, by 0.03 eV for O (2%; 8 molecules; 0.05 eV in the final-state part alone), 0.03 eV for F (3%; 8 molecules; 0.01 eV in the final-state part alone), 0.05 eV for C (1%; 10 molecules; 0.03 eV in the final-state part alone) and 0.15 eV for Al (6%; 6 molecules; 0.09 eV in the final-state part alone). In tests on a few insulators and semiconductors, a line moved by 0.03 eV on average and 0.16 at most with the holes twice as far apart, at the same coverage (21 holes, in PBEsol); by 0.03 eV on average and 0.10 at most with a thicker slab (9 holes, in PBEsol); by 0.01 eV on average and 0.08 at most with a finer k-mesh (15 holes, in PBEsol); by 0.03 eV on average and 0.13 at most with a cutoff of 600 eV and exact projectors (9 holes, in r²SCAN). Between our thin slabs of one compound, the distance of the substrate's own lines from each other varies by up to about 0.4 eV (0.7 in SrTiO₃). No shift of a surface species from a free molecule was checked against measurements, and such a one also has the error of the face's vacuum level. The lines are for this coverage, and include the field of the species in the other cells. In three PBEsol tests outside metals, a quarter of the coverage moved a line by 0.14 to 0.37 eV, or 14 to 27% of the species' change to the vacuum level. A line also depends on its structure: bonds 0.02 Å shorter moved one molecule's Hf 4f by 0.22 eV.", "substrate": {"about": "Its own lines are of a hole on one atom near the clean slab's middle, which is only 5 Å under its outermost atoms, moved by their initial-state shifts to the mean of that element's atoms there.", "binding_energy_eV": {"Al 2p3/2": {"r²SCAN": 79.2, "HSE06": 79.16, "PBEsol": 78.93}, "O 1s": {"r²SCAN": 536.03, "HSE06": 535.99, "PBEsol": 536.04}}, "standard_deviation_of_those_atoms'_levels_in_r²SCAN_eV": {"Al": 0.38, "O": 0.44}, "electronic_permittivity_in_the_slab's_middle_in_r²SCAN": 2.8, "change_of_the_vacuum_level_from_the_clean_face's_in_r²SCAN_eV": 0.07}, "lines": [{"line": "O 1s", "atom": "O1", "which_is": "O in Hhfac, bonded to C, and to Al of the surface", "atoms_like_it_with_itself": 1, "bond_lengths_ang": {"C": [1.25], "surface Al": [1.91]}, "height_over_the_clean_face's_outermost_heavy_atom_ang": -0.1, "binding_energy_eV": {"r²SCAN": 537.71, "HSE06": 537.71, "PBEsol": 537.65}, "shifts": [{"from": "the substrate's own line", "eV": {"r²SCAN": 1.68, "HSE06": 1.72, "PBEsol": 1.61}, "initial-state_part_in_r²SCAN_eV": 1.67, "final-state_part_in_r²SCAN_eV": 0.01}, {"from": "free Hhfac's O bonded to C", "eV": {"r²SCAN": -1.2, "HSE06": -1.2, "PBEsol": -1.29}, "initial-state_part_in_r²SCAN_eV": -0.31, "final-state_part_in_r²SCAN_eV": -0.89}], "in_r²SCAN": {"bader_charge_without_and_with_the_hole_e": [-1.28, -0.77], "species'_gain_of_bader_electrons_with_the_hole": 0.18, "correction_for_the_hole's_images_already_included_eV": 3.06}}, {"line": "F 1s", "atom": "F2", "which_is": "F in Hhfac, bonded to C", "atoms_like_it_with_itself": 6, "bond_lengths_ang": {"C": [1.33]}, "height_over_the_clean_face's_outermost_heavy_atom_ang": 2.9, "binding_energy_eV": {"r²SCAN": 693.67, "HSE06": 693.75, "PBEsol": 693.56}, "shifts": [{"from": "free Hhfac's F bonded to C (the mean of 6 such atoms, at 694.49 eV in r²SCAN, which lie from 694.41 to 694.63)", "eV": {"r²SCAN": -0.81, "HSE06": -0.78, "PBEsol": -0.88}, "initial-state_part_in_r²SCAN_eV": -0.22, "final-state_part_in_r²SCAN_eV": -0.59}], "in_r²SCAN": {"bader_charge_without_and_with_the_hole_e": [-0.66, 0.07], "species'_gain_of_bader_electrons_with_the_hole": 0.1, "range_of_the_like_atoms'_initial-state_shifts_from_this_one_eV": [-0.12, 0.26], "correction_for_the_hole's_images_already_included_eV": 3.36}}, {"line": "C 1s", "atom": "C3", "which_is": "C in Hhfac, bonded to O and 2 C", "atoms_like_it_with_itself": 1, "bond_lengths_ang": {"O": [1.25], "C": [1.39, 1.54]}, "height_over_the_clean_face's_outermost_heavy_atom_ang": 0.8, "rerun": "So r²SCAN and HSE06 were run again from r²SCAN's own ground state, which stops sooner, with less of that transfer, and those are the values here. Where a transfer is real, the first value may be the better one. PBEsol's correction for the images takes the new dipole too. At first r²SCAN gave 292.72 eV.", "doubt": "Its energy was slow to settle, probably as electrons drifted into a level that the hole pulls down. So every functional's value may include some or all of that transfer, and a measured line may be split, or lie higher. ", "binding_energy_eV": {"r²SCAN": 293.07, "HSE06": 293.38, "PBEsol": 292.83}, "shifts": [{"from": "free Hhfac's C bonded to O and 2 C (the one at 294.47 eV in r²SCAN, 1.23, 1.43 and 1.54 Å from its heavy neighbours)", "eV": {"r²SCAN": -1.4, "HSE06": -1.35, "PBEsol": -1.53}, "initial-state_part_in_r²SCAN_eV": -0.07, "final-state_part_in_r²SCAN_eV": -1.33}], "in_r²SCAN": {"bader_charge_without_and_with_the_hole_e": [0.79, -0.27], "species'_gain_of_bader_electrons_with_the_hole": 0.32, "correction_for_the_hole's_images_already_included_eV": 3.06}}, {"line": "C 1s", "atom": "C4", "which_is": "C in Hhfac, bonded to O and 2 C", "atoms_like_it_with_itself": 1, "bond_lengths_ang": {"O": [1.27], "C": [1.39, 1.54]}, "height_over_the_clean_face's_outermost_heavy_atom_ang": 1.3, "rerun": "So r²SCAN and HSE06 were run again from r²SCAN's own ground state, which stops sooner, with less of that transfer, and those are the values here. Where a transfer is real, the first value may be the better one. PBEsol's correction for the images takes the new dipole too. At first r²SCAN gave 292.96 eV.", "doubt": "Its energy was slow to settle, probably as electrons drifted into a level that the hole pulls down. So every functional's value may include some or all of that transfer, and a measured line may be split, or lie higher. ", "binding_energy_eV": {"r²SCAN": 293.37, "HSE06": 293.69, "PBEsol": 293.13}, "shifts": [{"from": "free Hhfac's C bonded to O and 2 C (the one at 294.33 eV in r²SCAN, 1.31, 1.36 and 1.52 Å from its heavy neighbours)", "eV": {"r²SCAN": -0.96, "HSE06": -0.79, "PBEsol": -1.14}, "initial-state_part_in_r²SCAN_eV": 0.27, "final-state_part_in_r²SCAN_eV": -1.23}], "in_r²SCAN": {"bader_charge_without_and_with_the_hole_e": [0.77, -0.26], "species'_gain_of_bader_electrons_with_the_hole": 0.32, "correction_for_the_hole's_images_already_included_eV": 3.08}}, {"line": "O 1s", "atom": "O5", "which_is": "O in Hhfac, bonded to H and C", "atoms_like_it_with_itself": 1, "bond_lengths_ang": {"H": [1.06], "C": [1.27]}, "hydrogen_bonds": ["donated to O, 1.44 Å from the H"], "height_over_the_clean_face's_outermost_heavy_atom_ang": 0.6, "binding_energy_eV": {"r²SCAN": 538.9, "HSE06": 538.94, "PBEsol": 538.76}, "shifts": [{"from": "the substrate's own line", "eV": {"r²SCAN": 2.87, "HSE06": 2.95, "PBEsol": 2.72}, "initial-state_part_in_r²SCAN_eV": 2.72, "final-state_part_in_r²SCAN_eV": 0.15}, {"from": "free Hhfac's O bonded to H and C", "eV": {"r²SCAN": -1.53, "HSE06": -1.47, "PBEsol": -1.64}, "initial-state_part_in_r²SCAN_eV": -0.27, "final-state_part_in_r²SCAN_eV": -1.26}], "in_r²SCAN": {"bader_charge_without_and_with_the_hole_e": [-1.22, -0.73], "species'_gain_of_bader_electrons_with_the_hole": 0.2, "correction_for_the_hole's_images_already_included_eV": 3.08}}, {"line": "C 1s", "atom": "C6", "which_is": "C in Hhfac, bonded to 3 F and C", "atoms_like_it_with_itself": 2, "bond_lengths_ang": {"F": [1.33, 1.33, 1.35], "C": [1.54]}, "height_over_the_clean_face's_outermost_heavy_atom_ang": 2.3, "doubt": "Its energy was slow to settle, probably as electrons drifted into a level that the hole pulls down. So every functional's value may include some or all of that transfer, and a measured line may be split, or lie higher. ", "binding_energy_eV": {"r²SCAN": 297.95, "HSE06": 298.29, "PBEsol": 297.66}, "shifts": [{"from": "free Hhfac's C bonded to 3 F and C (the one at 299.11 eV in r²SCAN, 1.34, 1.34, 1.34 and 1.52 Å from its heavy neighbours)", "eV": {"HSE06": -1.08, "PBEsol": -1.23}, "initial-state_part_in_r²SCAN_eV": -0.34, "final-state_part_in_r²SCAN_eV": -0.82}], "in_r²SCAN": {"bader_charge_without_and_with_the_hole_e": [1.91, 0.9], "species'_gain_of_bader_electrons_with_the_hole": 0.14, "range_of_the_like_atoms'_initial-state_shifts_from_this_one_eV": [0.0, 0.09], "correction_for_the_hole's_images_already_included_eV": 3.29}}, {"line": "C 1s", "atom": "C7", "which_is": "C in Hhfac, bonded to H and 2 C", "atoms_like_it_with_itself": 1, "bond_lengths_ang": {"H": [1.08], "C": [1.39, 1.39]}, "height_over_the_clean_face's_outermost_heavy_atom_ang": 1.5, "rerun": "So r²SCAN and HSE06 were run again from r²SCAN's own ground state, which stops sooner, with less of that transfer, and those are the values here. Where a transfer is real, the first value may be the better one. PBEsol's correction for the images takes the new dipole too. At first r²SCAN gave 290.39 eV.", "doubt": "Its energy was slow to settle, probably as electrons drifted into a level that the hole pulls down. So every functional's value may include some or all of that transfer, and a measured line may be split, or lie higher. ", "binding_energy_eV": {"r²SCAN": 290.55, "HSE06": 290.63, "PBEsol": 290.47}, "shifts": [{"from": "free Hhfac's C bonded to H and 2 C", "eV": {"r²SCAN": -1.24, "HSE06": -1.2, "PBEsol": -1.34}, "initial-state_part_in_r²SCAN_eV": -0.28, "final-state_part_in_r²SCAN_eV": -0.96}], "in_r²SCAN": {"bader_charge_without_and_with_the_hole_e": [0.18, -1.22], "species'_gain_of_bader_electrons_with_the_hole": 0.15, "correction_for_the_hole's_images_already_included_eV": 3.16}}, {"line": "Al 2p3/2", "atom": "Al8", "which_is": "surface Al bonded to 5 O, and to O of the species", "atoms_like_it_with_itself": 1, "bond_lengths_ang": {"O": [1.84, 1.86, 1.93, 1.94, 2.09], "species O": [1.91]}, "height_over_the_clean_face's_outermost_heavy_atom_ang": -2.0, "binding_energy_eV": {"r²SCAN": 79.95, "HSE06": 79.93, "PBEsol": 79.64}, "shifts": [{"from": "the substrate's own line", "eV": {"r²SCAN": 0.75, "HSE06": 0.77, "PBEsol": 0.71}, "initial-state_part_in_r²SCAN_eV": 0.68, "final-state_part_in_r²SCAN_eV": 0.07}], "in_r²SCAN": {"bader_charge_without_and_with_the_hole_e": [2.53, 2.99], "correction_for_the_hole's_images_already_included_eV": 2.82}}], "agreement_of_the_functionals": {"shifts_whose_sign_they_agree_on": 10, "shifts_whose_sign_they_disagree_on": 0, "their_mean_span": "0.16 eV, or 12% of the shifts' mean size"}, "clean_face's_top_atoms'_binding_energies_in_r²SCAN_eV": ["O bonded to H and 2 Al, 1.3 Å deep: 537.32", "O bonded to H and 2 Al, 2.4 Å deep: 537.54", "Al bonded to 5 O, 1.4 Å deep: 79.40", "Al bonded to 5 O, 3.2 Å deep: 79.84", "O bonded to H and Al, 0.0 Å deep: 536.31", "O bonded to H and Al, 0.5 Å deep: 537.19", "O bonded to H and 3 Al, 2.9 Å deep: 537.35", "Al bonded to 6 O, 2.8 Å deep: 79.67", "O bonded to 3 Al, 2.8 Å deep: 535.97", "O bonded to 3 Al, 2.8 Å deep: 536.76", "Al bonded to 4 O, 3.0 Å deep: 79.31", "O bonded to 2 Al, 2.5 Å deep: 535.84"], "structure": {"about": "In Å, with z along the outward normal. The atoms with lines are numbered, and the rest of the species and the slab's nearest atoms follow.", "cell_ang": [[10.363, 0.0, 0.0], [-0.074, 10.699, 0.0], [0.0, 0.0, 25.0]], "atoms": ["O1 0.00 0.00 0.00", "F2 3.13 -2.63 3.01", "C3 0.03 -0.86 0.91", "C4 2.46 -0.96 1.42", "O5 2.98 -0.06 0.69", "C6 3.47 -1.46 2.47", "C7 1.14 -1.37 1.58", "Al8 0.56 0.03 -1.82", "F 3.51 -0.54 3.46", "F 4.70 -1.55 1.97", "C -1.35 -1.44 1.30", "F -2.33 -0.59 1.03", "F -1.56 -2.56 0.56", "F -1.42 -1.79 2.59", "H 0.96 -2.13 2.33", "H 2.43 0.41 -0.09", "O 1.96 1.21 -1.19", "O 1.65 -1.45 -1.75", "O -0.98 -0.91 -2.29", "O -0.51 1.55 -2.31", "H 1.67 2.09 -0.82", "H -0.11 -3.74 -0.29", "O 1.59 0.35 -3.61", "H 4.14 -2.85 0.02", "O 3.21 -3.05 0.11", "Al -1.86 0.54 -2.83", "Al 2.57 -1.24 -3.35", "Al 2.96 1.42 -2.76", "O 3.89 -0.11 -2.63", "O 0.68 -4.05 -0.74", "H 4.24 2.68 -1.10", "Al -0.97 -2.26 -3.41", "Al 0.06 2.89 -3.27", "O 0.69 -2.46 -3.95", "H 6.50 2.25 0.10", "O 4.36 2.43 -2.03", "O -1.91 -3.68 -2.67", "Al 2.21 -3.09 -1.31", "O 1.50 3.78 -0.38", "O 1.81 3.02 -3.19"]}, "run_times": ["the ground state of a slab in VASP, in PBEsol and then r²SCAN and then HSE06, with its answer to a field (126 atoms): 770 s on 16 vCPUs (AMD EPYC).", "a core hole of a slab in VASP, in PBEsol and then r²SCAN and then HSE06, 8 runs (126 atoms): 521 to 1,262 s each on 16 vCPUs (AMD EPYC, Intel Xeon).", "a core hole of a slab in VASP, in r²SCAN and then HSE06, 3 runs (126 atoms): 664 to 1,428 s each on 16 vCPUs (AMD EPYC)."]}